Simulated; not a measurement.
{"formula": "Ca2PtGaO6", "space_group": "P2_1/c", "property": "plasma frequency and Fermi velocity", "method": {"name": "r²SCAN", "program": "The DFT code and BoltzTraP2 26.3.1", "known_error": "In our tests on 28 metals, its plasma frequencies missed the measured ones by 13% in the median and were mostly too high, most of all in the magnets Fe and FeSn, at 1.7 and 2.6 times the measured."}, "notes": ["BoltzTraP2 interpolated the bands from 260 irreducible k-points. The sums over the Fermi surface are at 300 K, without spin–orbit coupling. The plasma frequency is Drude's, unscreened. All electrons are taken to have one mean free path λ, which isn't calculated. Correlations that make electrons heavier are left out."], "structure": {"cell": {"a": 5.36, "b": 5.5, "c": 9.304, "beta": 125.08}, "sites": [["Ca", "4e", 0.2364, 0.056, 0.75], ["Pt", "2a", 0, 0, 0], ["Ga", "2d", 0.5, 0, 0.5], ["O", "4e", 0.1525, 0.2015, 0.4531], ["O", "4e", 0.2526, 0.7041, 0.4517], ["O", "4e", 0.3439, 0.025, 0.2515]], "relaxed_in": "r²SCAN", "starting_structure": "a calculated one from the Alexandria database"}, "values": {"plasma_frequency_eV": 1.7, "rms_fermi_velocity_1e5_m_per_s": 1.75, "resistivity_times_mean_free_path_1e-16_ohm_m2": 31.7, "lowest_plasma_frequency_eV": 1.67, "highest_plasma_frequency_eV": 1.75, "resistivity_times_mean_free_path_along_best_axis_1e-16_ohm_m2": 29.1, "resistivity_times_mean_free_path_along_worst_axis_1e-16_ohm_m2": 34.3}, "ground_state": {"method": "r²SCAN", "program": "dft", "energy_above_hull_meV_per_atom": 49, "magnetic_order": "none"}, "notes_on_the_results": {"notes": ["The plasma frequency is 1.75 eV at 27° from [101], 1.69 along b and 1.67 at 8° from [10−1], with a root mean square of 1.70. On their own k-mesh, these sums have 0.41 states per eV and atom at the Fermi level.", "The resistivity times λ is 29.1 × 10⁻¹⁶ Ω m² at 10° from the normal to the bc plane, 32.0 along b and 34.3 at 10° from c, with a harmonic mean of 31.7."]}, "run_times": {"this_property": ["r²SCAN single point with band energies, 3 runs (20 atoms, 200 k-points): from 15 s (bands at 104 k-points) to 31 s (bands at 320 k-points) on 16 vCPUs (AMD EPYC), summing to 65 s.", "BoltzTraP2, band interpolation and Boltzmann transport, 2 runs (20 atoms, 6 bands): 3 s (104 irreducible k-points) and 4 s (260 irreducible k-points) on 4 vCPUs (AMD EPYC).", "Together these used 18 vCPU-minutes."]}}